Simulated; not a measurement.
{"formula": "Sr5O(AsO4)3", "space_group": "P6_3/m", "property": "electronic permittivity and Born charges", "method": {"name": "HSE06 perturbation theory, with the ions held, on the structure from r²SCAN, in its magnetic order", "program": "dft", "known_error": "In our tests of HSE06 on 15 magnetic insulators, beside four in which it gave no value or didn't finish, the electronic permittivity was typically 6% from the measured one, and no crystal's mean error was much over 10%, except in two compounds of Eu, whose values were 20 and 51% too high."}, "notes": ["The indices and the reflectance, at normal incidence, hold well below the gap and above the vibrations, and the polarisability is by Clausius and Mossotti's relation. A single permittivity is a mean over directions, and the single index and the reflectance follow from the mean electronic permittivity. The principal indices are listed lowest first, and the birefringence is their spread.", "Tensors have x along a and y in the plane of a and b, and a Born tensor is that of the atom at its site's listed position, with a row for each direction of the field. An element's sites are numbered in the structure's order.", "The structure's stability wasn't tested in HSE06.", "The remaining notes are on the crystal's structure and ground state.", "Where the moments lie on non-metals, the gap in r²SCAN can be far narrower than a hybrid functional's.", "r²SCAN can choose the wrong magnetic order, or give one to a crystal that really has none."], "structure": {"cell": {"a": 10.063, "c": 7.419}, "sites": [["Sr", "4f", "1/3", "2/3", 0.001], ["Sr", "6h", 0.0101, 0.2562, 0.25], ["As", "6h", 0.4, 0.3672, 0.25], ["O", "2a", 0, 0, 0.25], ["O", "6h", 0.1595, 0.6746, 0.25], ["O", "6h", 0.5327, 0.1272, 0.25], ["O", "12i", 0.0934, 0.3454, 0.5668]], "relaxed_in": "r²SCAN", "starting_structure": "a calculated one from the Alexandria database"}, "values": {"electronic_permittivity": 2.8, "refractive_index": 1.67, "principal_refractive_indices": [1.662, 1.678, 1.678], "birefringence": 0.016, "reflectance_below_the_gap": 0.063, "electronic_polarisability_Å3_per_formula_unit": 29.1, "electronic_permittivity_tensor": [[2.81, 0, 0], [0, 2.81, 0], [0, 0, 2.76]], "born_charges_e": [{"site": "Sr1", "mean": 2.49, "tensor": [[2.42, -0.1, 0], [0.1, 2.42, 0], [0, 0, 2.61]]}, {"site": "Sr2", "mean": 2.5, "tensor": [[2.59, 0.1, 0], [0.04, 2.37, 0], [0, 0, 2.53]]}, {"site": "As", "mean": 3.19, "tensor": [[3.39, -0.18, 0], [-0.26, 3.11, 0], [0, 0, 3.07]]}, {"site": "O1", "mean": -1.18, "tensor": [[-1.42, 0.05, 0], [-0.05, -1.42, 0], [0, 0, -0.7]]}, {"site": "O2", "mean": -1.8, "tensor": [[-2.42, -0.35, 0], [-0.39, -1.5, 0], [0, 0, -1.48]]}, {"site": "O3", "mean": -1.72, "tensor": [[-2.06, 0.28, 0], [0.27, -1.74, 0], [0, 0, -1.36]]}, {"site": "O4", "mean": -1.72, "tensor": [[-1.6, 0.05, 0.2], [0.1, -1.41, -0.25], [0.23, -0.25, -2.14]]}]}, "ground_state": {"method": "r²SCAN", "program": "dft", "energy_above_hull_meV_per_atom": 21, "magnetic_order": "antiferromagnetic"}, "run_times": {"this_property": ["HSE06 single point (42 atoms, 12 k-points, spin-polarised): 2.1 min on 16 vCPUs (Intel Xeon).", "HSE06 DFPT permittivity and Born charges with their ground state (42 atoms, 12 k-points, further k-points of its own for the field's response, spin-polarised): 36 min on 32 vCPUs (Intel Xeon).", "Together these used 20 vCPU-hours."]}}